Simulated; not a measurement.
{"property": "core-level binding energies and their shifts (XPS)", "surface": "Si(100)-(2×1), with one NH₂ and one H on each dimer, and every NH₂ on the same side of the row", "species": "AlCl3 (aluminium trichloride), adsorbed whole. Its Al is bonded to 1 N of the surface. It accepts 1 hydrogen bond.", "structure_from": "r²SCAN+rVV10 in our DFT code relaxed it, after a search with a learned potential. It's the lowest structure found in which the adsorbate stays whole, and its reactions, which may lead lower, weren't searched for. In that functional it lies at -2.11 eV from the clean slab and the free adsorbate.", "series": ["Core levels after adsorption of the methylaluminium chlorides on Si(100)-(2×1), with one NH₂ and one H on each dimer, and every NH₂ on the same side of the row, changing the number of Cl", "Core levels after adsorption of compounds of Al on Si(100)-(2×1), with one NH₂ and one H on each dimer, and every NH₂ on the same side of the row, changing the ligands", "Core levels after adsorption of AlCl3 on Si(100), changing how the surface is ended"], "slab": "The slab was cut from the bulk crystal, with 7 atomic layers and an H-capped back. The lowest 2 layers and their H are held. The top's arrangement is the lowest in DFT of several that annealing with the learned potential PET-MAD-S proposed. Here its cell has 56 Si, 28 H, 4 N, Al and 3 Cl in all, on 1.18 nm², which makes 0.85 of the added species per nm².", "definition": "A binding energy is the energy that takes one electron out of that atom's core shell, with the other electrons relaxed and the nuclei held, as in the main line of an X-ray photoelectron spectrum (XPS). It counts from the clean face's vacuum level, with the substrate's own lines held where they are on the clean face, as spectra are aligned in practice. A measured spectrum counts from the sample's Fermi level, and so lies several eV lower, so it's the distances between the lines here, the substrate's included, that compare with one. A shift is this line less the other, so that a positive one is a higher binding energy. Its initial-state part is the change in the depth of the shell's Kohn–Sham level without a hole, and its final-state part is the rest, which is negative where the hole is better screened. Satellites, multiplets and vibrations are left out.", "method": "Plane-wave PAW DFT in VASP 6.6.1, in r²SCAN, HSE06 and PBEsol, all on that one structure, with a cutoff of 450 eV, real-space projectors, Gaussian smearing of 0.05 eV, a shifted 2×2 mesh, and the Coulomb kernel cut off across the vacuum. The PAW files are Si_GW, H, N_GW, Al_GW and Cl_GW. Each energy is the difference of two self-consistent total energies, with and without the hole (ΔSCF). The hole is spherical and has no spin, and the rest of the core is frozen. The runs have no spin. The electron leaves the slab. Our own classical correction turns the thin slab, with a hole in every cell, into a thick solid with one hole. It treats the hole as a charge in a layered dielectric (after Komsa and Pasquarello, Phys. Rev. Lett. 110, 095505, 2013), whose permittivity is the slab's own answer to a field in r²SCAN. With a hole the bands' fillings are held, with few or no empty bands, so VASP's warnings of too few bands and of their order are expected. The energy is minimised until a step gains under 3 meV, or for at most 16 steps (twice, if those still gain over 30), in PBEsol from the ground state's orbitals, and then in each other functional from the last one's. That aims at the state which grows out of the ground state, though where the hole pulls an empty level down, electrons can drift into it. HSE06 took one point of that mesh, plus r²SCAN's change from there to the whole mesh. Charges are Bader's, from critic2, and count the hole's own. They're only a rough guide to a shift, since a hole makes its atom's basin swell, and the border between two atoms of one element moves easily. So a species' gain of Bader electrons overstates what the hole draws from the slab, most of all where its atom is bonded to the surface. A bond here is a distance within about 0.4 Å of the sum of two covalent radii.", "scale": "The calculation gives only differences, so each functional is made to match one measured line of each element, which no shift depends on: Al 2p3/2 at 72.7 eV from the Fermi level in aluminium (as given by Preobrajenski et al., 2021), with HSE06 made to match r²SCAN on AlCl3 gas instead; Cl 2p3/2 at 207.39 eV in HCl gas (as given by Beach, 1985); N 1s at 405.52 eV in NH3 gas (as given by Jana and Herbert, 2023); Si 2p3/2 at 107.1 eV in SiH4 gas (our estimate from the 107.3 eV that Ozaki et al., 2016 give for Si 2p, which we take for the doublet's centre). ", "known_errors": "Our lab check was on bare and ended faces of Si, Ge, diamond and SiC, small organic molecules on Si and Ge, and bare III–V faces. r²SCAN missed 31 measured shifts between two lines of one element in one sample by 0.12 eV on average, or 25% of their mean size (HSE06 by 0.12 eV and PBEsol by 0.14 eV), and by 0.6 at most, and had the right sign in 24 of the 25 of 0.2 eV or more. It missed 6 distances between lines of unlike elements by 0.17 eV on average, or 0.06% (HSE06 by 0.16 eV and PBEsol by 0.24 eV), and by 0.3 at most. In a change of those from one species or surface to another it missed by 0.23 eV, or 25% of the changes' mean size. That met our own marks. It had no case like this one, with such a species on this sort of substrate, so these values' errors may be larger. The scale of Al is set in a metallic crystal, and carries over to other materials less well. On such scales r²SCAN's binding energies of gases were off from measurements by -0.1 to +0.1 eV for Sn, -1.2 to -0.3 eV for Ti, -1.1 to -0.3 eV for Cr, +0.3 to +0.4 eV for Fe and +0.2 to +0.9 eV for Co (at most 0.3%), and no other element was tested. A distance between such a line and another element's has that error too, and shifts between like compounds should be surer. On the molecules by which we chose the PAW files, r²SCAN's shifts differed on average from those of all-electron PySCF, whose whole core relaxes, by 0.15 eV for Al (6%; 6 molecules; 0.09 eV in the final-state part alone), 0.09 eV for Cl (3%; 7 molecules; 0.03 eV in the final-state part alone), 0.04 eV for N (1%; 8 molecules; 0.02 eV in the final-state part alone) and 0.18 eV for Si (7%; 6 molecules; 0.11 eV in the final-state part alone). In tests on a few insulators and semiconductors, a line moved by 0.03 eV on average and 0.16 at most with the holes twice as far apart, at the same coverage (21 holes, in PBEsol); by 0.03 eV on average and 0.10 at most with a thicker slab (9 holes, in PBEsol); by 0.01 eV on average and 0.08 at most with a finer k-mesh (15 holes, in PBEsol); by 0.03 eV on average and 0.13 at most with a cutoff of 600 eV and exact projectors (9 holes, in r²SCAN). No shift of a surface species from a free molecule was checked against measurements, and such a one also has the error of the face's vacuum level. The lines are for this coverage, and include the field of the species in the other cells. In three PBEsol tests outside metals, a quarter of the coverage moved a line by 0.14 to 0.37 eV, or 14 to 27% of the species' change to the vacuum level. A line also depends on its structure: bonds 0.02 Å shorter moved one molecule's Hf 4f by 0.22 eV.", "substrate": {"about": "Its own lines are of a hole on one atom near the clean slab's middle, which is only 6 Å under its outermost atoms, moved by their initial-state shifts to the mean of that element's atoms there.", "binding_energy_eV": {"Si 2p3/2": {"r²SCAN": 103.25, "HSE06": 103.36, "PBEsol": 103.39}}, "standard_deviation_of_those_atoms'_levels_in_r²SCAN_eV": {"Si": 0.16}, "electronic_permittivity_in_the_slab's_middle_in_r²SCAN": 11.4, "change_of_the_vacuum_level_from_the_clean_face's_in_r²SCAN_eV": 1.16}, "lines": [{"line": "Al 2p3/2", "atom": "Al1", "which_is": "Al in AlCl3, bonded to 3 Cl, and to N of the surface", "atoms_like_it_with_itself": 1, "bond_lengths_ang": {"Cl": [2.11, 2.13, 2.13], "surface N": [1.95]}, "height_over_the_clean_face's_outermost_heavy_atom_ang": 1.6, "binding_energy_eV": {"r²SCAN": 79.17, "HSE06": 79.13, "PBEsol": 78.9}, "shifts": [{"from": "free AlCl3's Al bonded to 3 Cl", "eV": {"r²SCAN": -3.47, "HSE06": -3.51, "PBEsol": -3.5}, "initial-state_part_in_r²SCAN_eV": -1.96, "final-state_part_in_r²SCAN_eV": -1.51}], "in_r²SCAN": {"bader_charge_without_and_with_the_hole_e": [2.39, 2.6], "species'_gain_of_bader_electrons_with_the_hole": 0.21, "correction_for_the_hole's_images_already_included_eV": 3.14}}, {"line": "Cl 2p3/2", "atom": "Cl2", "which_is": "Cl in AlCl3, bonded to Al", "atoms_like_it_with_itself": 3, "bond_lengths_ang": {"Al": [2.13]}, "height_over_the_clean_face's_outermost_heavy_atom_ang": 1.9, "binding_energy_eV": {"r²SCAN": 203.38, "HSE06": 203.36, "PBEsol": 203.37}, "shifts": [{"from": "free AlCl3's Cl bonded to Al", "eV": {"r²SCAN": -3.05, "HSE06": -3.07, "PBEsol": -3.07}, "initial-state_part_in_r²SCAN_eV": -1.62, "final-state_part_in_r²SCAN_eV": -1.43}], "in_r²SCAN": {"bader_charge_without_and_with_the_hole_e": [-0.81, 0.01], "species'_gain_of_bader_electrons_with_the_hole": 0.1, "range_of_the_like_atoms'_initial-state_shifts_from_this_one_eV": [-0.19, 0.15], "correction_for_the_hole's_images_already_included_eV": 3.16}}, {"line": "N 1s", "atom": "N3", "which_is": "surface N bonded to 2 H and Si, and to Al of the species", "atoms_like_it_with_itself": 1, "bond_lengths_ang": {"H": [1.02, 1.04], "Si": [1.86], "species Al": [1.95]}, "hydrogen_bonds": ["donated to N, 2.17 Å from the H"], "height_over_the_clean_face's_outermost_heavy_atom_ang": -0.1, "binding_energy_eV": {"r²SCAN": 403.76, "HSE06": 403.8, "PBEsol": 403.67}, "in_r²SCAN": {"bader_charge_without_and_with_the_hole_e": [-1.75, -1.51], "correction_for_the_hole's_images_already_included_eV": 2.8}}], "agreement_of_the_functionals": {"shifts_whose_sign_they_agree_on": 2, "shifts_whose_sign_they_disagree_on": 0, "their_mean_span": "0.03 eV, or 1% of the shifts' mean size"}, "clean_face's_top_atoms'_binding_energies_in_r²SCAN_eV": ["N bonded to 2 H and Si, 0.0 Å deep: 402.50"], "structure": {"about": "In Å, with z along the outward normal. The atoms with lines are numbered, and the rest of the species and the slab's nearest atoms follow.", "cell_ang": [[10.872, 0.0, 0.0], [0.0, 10.872, 0.0], [0.0, 0.0, 24.0]], "atoms": ["Al1 0.00 0.00 0.00", "Cl2 -0.27 -2.10 0.24", "N3 -0.92 0.40 -1.67", "Cl -1.01 1.23 1.39", "Cl 2.05 0.53 -0.28", "H -1.26 1.36 -1.61", "H -1.77 -0.20 -1.62", "Si -0.18 0.08 -3.34", "H 2.15 2.93 -0.88", "H -2.70 -2.36 -0.88", "H 1.92 -2.02 -1.91", "H 4.71 0.80 -1.88", "N -3.13 -1.88 -1.67", "Si -1.94 -0.81 -4.61", "N 2.37 3.57 -1.63", "H -0.79 -4.64 -1.89", "Si 1.56 -1.60 -3.28"]}, "run_times": ["the ground state of a slab in VASP, in PBEsol and then r²SCAN, with its answer to a field (92 atoms): 349 s on 16 vCPUs (AMD EPYC).", "the ground state of a slab in VASP, in PBEsol and then r²SCAN and then HSE06 (92 atoms): 587 s on 16 vCPUs (AMD EPYC).", "a core hole of a slab in VASP, in PBEsol and then r²SCAN, 3 runs (92 atoms): 192 to 333 s each on 16 vCPUs (AMD EPYC, Intel Xeon).", "a core hole of a slab in VASP, in PBEsol and then r²SCAN and then HSE06, 3 runs (92 atoms): 418 to 545 s each on 16 vCPUs (AMD EPYC)."]}